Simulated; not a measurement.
{"formula": "Na2Ni2FeO6", "space_group": "C2/m", "property": "relaxed structure and formation energy", "method": {"name": "r²SCAN+U (U = 2.4 eV on Ni and 2.5 eV on Fe)", "program": "dft", "known_error": "On oxides and halides with a U in our tests, it missed measured formation enthalpies by 0.03 eV per atom and volumes by 1% on average. Its competing phases and elements may have used any of our builds. Put on one zero, their energies agreed within 0.13 meV per atom in nine of ten, but about one magnetic run in fifty ended in another state."}, "notes": ["A learned potential took the relaxation's first steps, and DFT finished it. No distortion of lower symmetry was looked for, except any that an order of spins or orbitals brings, so the crystal may be unstable against one.", "The hull is built from a list of measured and predicted phases of these elements, in the same method. Most of those were relaxed by a learned potential and then loosely by DFT, which in a few left the potential's cell as it was.", "The energies of the metals with a U, and of O₂, F₂ and Cl₂, each have a shift that is fitted to measured formation enthalpies.", "A label such as O1 counts that element's sites, in the structure's order.", "The formation energy is relative to bcc Na, Ni's fitted energy, Fe's fitted energy and O₂'s fitted energy.", "Our list of phases has no other structure of this formula, so none was compared.", "Its gap is called direct or indirect in the zone of the magnetic cell, which is twice as large as the crystal's primitive cell and folds its bands.", "In our tests on oxides, the gap in r²SCAN with a U missed measured ones by 0.5 eV on average, and was about as often too wide as too narrow.", "r²SCAN+U can choose the wrong magnetic order, or give one to a crystal that really has none."], "caution": "Some of these results are doubtful; see the notes after them.", "values": {"formation_energy_eV_per_atom": -1.36, "energy_above_hull_meV_per_atom": 28, "band_gap_eV": 0.99, "gap_is_direct": false, "least_direct_gap_eV": 1.04, "density_g_per_cm3": 4.41, "volume_Å3_per_atom": 10.79, "magnetic_order": "antiferromagnetic", "kind_of_order_is_decided_in_this_method": false, "net_moment_μB_per_formula_unit": 0.0, "dimensions_of_bonding": 3, "is_polar": false, "nearest_neighbours_Å": {"Fe–O": 1.86, "Ni–O": 1.88, "Na–O": 2.32}, "neighbours": {"Na": "6 O (2 at 2.32, 2 at 2.37 and 2 at 2.41 Å) [NaO₆ octahedron, angles 73 to 110°]", "Ni": "6 O (2 at 1.88, 2 at 1.89 and 2 at 2.17 Å) [NiO₆ octahedron, uneven bonds, angles 83 to 96°]", "Fe": "6 O (4 at 1.86 and 2 at 2.13 Å) [FeO₆ octahedron, uneven bonds, angles 84 to 96°]", "O1": "2 Ni at 1.88 Å (94° apart), 1 Fe at 2.13 Å and 2 Na at 2.37 Å", "O2": "1 Fe at 1.86 Å, 2 Ni at 1.89 and 2.17 Å and 2 Na at 2.32 and 2.41 Å"}, "shortest_distances_of_other_pairs_Å": {"Ni–Ni": 2.75, "Ni–Fe": 2.8, "Na–Na": 2.92, "Na–Ni": 3.15, "Na–Fe": 3.22}, "lowest_mixture_of_other_formulas": [{"formula": "NaNi2O4", "space_group": "P2_1/m", "share_of_atoms": 0.636, "formation_energy_eV_per_atom": -1.155, "structure_is_from": "our own calculations"}, {"formula": "NaFeO2", "space_group": "R-3m", "share_of_atoms": 0.364, "formation_energy_eV_per_atom": -1.797, "structure_is_from": "the Materials Project"}], "energy_above_that_mixture_meV_per_atom": 28}, "structure": {"cell": {"a": 5.288, "b": 8.338, "c": 5.751, "beta": 110.55}, "sites": [["Na", "4g", 0, 0.175, 0], ["Ni", "4h", 0, 0.3352, 0.5], ["Fe", "2c", 0, 0, 0.5], ["O", "4i", 0.2802, 0, 0.3089], ["O", "8j", 0.2093, 0.1656, 0.6896]], "relaxed_in": "r²SCAN+U (U = 2.4 eV on Ni and 2.5 eV on Fe)", "before_relaxation": {"source": "a calculated one from the Open Quantum Materials Database", "space_group": "C2/m", "cell": {"a": 5.109, "b": 8.569, "c": 5.659, "beta": 109.13}, "sites": [["Na", "4g", 0, 0.1723, 0], ["Ni", "4h", 0, 0.3341, 0.5], ["Fe", "2c", 0, 0, 0.5], ["O", "4i", 0.2467, 0, 0.3109], ["O", "8j", 0.218, 0.1591, 0.6959]]}}, "notes_on_the_results": {"notes": ["Through its 6 O, Na shares edges with 3 Na, 4 Ni and 2 Fe, and corners with 4 Ni and 2 Fe. Through its 6 O, Ni shares edges with 4 Na, 3 Ni and 3 Fe, and corners with 4 Na. Through its 6 O, Fe shares edges with 4 Na and 6 Ni, and corners with 4 Na.", "The magnetic order is undecided, since the lowest states are too close to rank with confidence.", "The gap depends on the order: in r²SCAN+U and on the same k-points, another state, with a net moment of 2.0 μB per formula unit, has a gap that is 0.12 eV narrower.", "Occupations of the d shells' natural orbitals, out of 1 for each spin, with U = 2.5 eV on Fe and 2.4 eV on Ni: Ni, majority 1.00 × 3, 0.99, 0.60 and minority 1.00 × 3, 0.37, 0.22; Fe, majority 1.00 × 2, 0.99 × 2, 0.68 and minority 0.38, 0.33, 0.16, 0.15, 0.14.", "The electrons with a U may settle in several states, and this is the lowest that a search found in this cell."]}, "run_times": {"relaxation_and_ground_state": ["The learned potential PET-OMat, first guess at the structure, which DFT may not use (11 atoms): 8 s on 4 vCPUs (AMD EPYC).", "r²SCAN+U single point, 25 runs: from 6 s (11 atoms, 100 k-points, light settings) to 48 s (11 atoms, 84 k-points, spin-polarised) on 4 vCPUs, summing to 7.1 min.", "r²SCAN+U single point, 10 runs (spin-polarised): from 11 s (22 atoms, 60 k-points, light settings) to 40 s (22 atoms, 192 k-points) on 16 vCPUs (Intel Xeon), summing to 3.1 min.", "r²SCAN+U search for the lowest filling of the orbitals, 4 runs (spin-polarised, light settings): from 26 s (22 atoms, 12 k-points) to 1.7 min (11 atoms, 3×3×3 k-mesh) on 4 vCPUs, summing to 3.3 min.", "r²SCAN+U relaxation, 4 runs (spin-polarised): from 23 s (11 atoms, 180 k-points, 8 steps) to 45 s (22 atoms, 108 k-points, 6 steps) on 16 vCPUs (Intel Xeon), summing to 2.0 min.", "r²SCAN+U single point with band energies, 2 runs (22 atoms, 192 k-points, spin-polarised): 42 s (bands at 150 k-points) and 53 s (bands at 31 k-points) on 16 vCPUs (Intel Xeon).", "Together these used 2.5 vCPU-hours."]}}